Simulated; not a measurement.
{"formula": "NbV2Rh", "space_group": "P4_2/mmc", "property": "optical response and colour of a metal", "method": {"name": "r²SCAN", "program": "dft", "known_error": "In our tests on 21 metals, its reflectance near 633 nm missed the measured one by 4 percentage points in the median, but by 19 to 28 in copper, TiN and AuAl₂, and in an earlier test by 38 in VN."}, "notes": ["The spectrum is that of independent particles, without local fields or spin–orbit coupling. The free electrons' damping isn't calculated, but taken as 0.1 eV. The transitions between bands are smeared by 0.1 eV, and their lifetimes, which would smooth peaks and dips, are left out.", "A reflectance is a flat surface's at normal incidence, and the colour is that of its mirror reflection in daylight. They and ε are means over polarisations. The film is free-standing and has that mean ε, and the sunlight is AM1.5G. The sphere is far smaller than the wavelength, and a value for a range is a mean over photon energy.", "The lowest plasmon is taken as the first energy at which ε₁ rises through zero with an ε₂ under 2, or under 5 if that zero is sharp. The strongest peak of energy loss can lie far higher. Over 8 eV ε₁ often grazes zero, so the plasmon can be many eV wide, and another zero could have counted. Its energy hasn't been tested against measurement."], "structure": {"cell": {"a": 4.865, "c": 4.968}, "sites": [["Nb", "2e", 0, 0, 0.25], ["V", "4k", 0.254, 0.5, 0.5], ["Rh", "2c", 0, 0.5, 0]], "relaxed_in": "r²SCAN", "starting_structure": "a calculated one from the Open Quantum Materials Database"}, "values": {"unscreened_plasma_energy_of_free_electrons_eV": 3.65, "least_unscreened_plasma_energy_over_polarisations_eV": 3.54, "polarisation_of_plasmon_and_onset": "none, as they are those of the mean ε", "lowest_plasmon_eV": 10.54, "interband_onset_eV": null, "reflectance_percent": {"450 nm": 62, "550 nm": 68, "633 nm": 69, "650 nm": 69}, "permittivity_at_633_nm": {"ε1": -11, "ε2": 44}, "interband_ε2": {"0.5 eV": 110, "0.75 eV": 88, "1 eV": 60, "1.25 eV": 59, "1.5 eV": 58, "2 eV": 42, "3 eV": 18, "5 eV": 9.7}, "plasmonic_quality_−ε1/ε2_at_633_nm": 0.25, "colour_CIELAB": {"L*": 86, "a*": -1, "b*": 5, "C*": 5}, "sunlight_absorbed_by_an_opaque_piece_percent": 32, "daylight_through_a_10_nm_film_percent": 11, "width_of_hyperbolic_range_eV": 0.0, "absorption_of_a_small_sphere_in_water_um2_per_um3": {"400 to 700 nm": 10, "700 to 1350 nm": 2.5}, "mean_interband_ε2_from_800_to_2500_nm": 72}, "ground_state": {"method": "r²SCAN", "program": "dft", "energy_above_hull_meV_per_atom": 77, "magnetic_order": "none"}, "notes_on_the_results": {"notes": ["The free electrons' plasma energy is 3.65 eV (3.5 across c and 3.9 along c). The mean ε₁ first rises through zero at 0.39 eV, but with an ε₂ of 139 that is too damped to count as a plasmon. The lowest zero that is sharp, or has little loss, is the plasmon at 10.54 eV.", "The mean ε₂ of the transitions between bands is already over 1 at 0.3 eV, the lowest energy that is looked at, so no onset is given. A clear window, in which it stays under 1 just above the plasmon, is looked for only where the plasmon lies under 5 eV.", "At 633 nm, depending on the polarisation, it reflects 68% across c and 72% along c, a contrast of 4 points.", "The absorption of a small sphere of it in water has no strong, clear peak between 0.5 and 5 eV, but rises to 52 μm² per μm³ by 5 eV. The sphere's plasmon needs ε₁ near −3.5 and a small ε₂.", "From 0.36 eV to 0.74 eV, ε₁ is negative for one polarisation and positive for another, and that is the widest of several such stretches. But to count as hyperbolic it has to be larger in size than ε₂ in both, and no such range is 0.05 eV wide. Within that stretch it comes nearest at 0.56 eV, where ε is 23 + 109i across c and −17 + 123i along c."]}, "run_times": {"this_property": ["r²SCAN single point with independent-particle optics (8 atoms, 490 k-points, 245-point k-mesh for the optics, 134 bands, k·p interpolation between the k-points): 89 s on 4 vCPUs (Intel Xeon)."]}}